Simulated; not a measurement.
{"reaction": "GaF3(CO) → GaF3 + CO", "what": "Loss of CO from carbonyltrifluorogallium as a neutral molecule, in the gas", "ligands": {"CO": "carbonyl"}, "about": "Each species is calculated as one uncharged molecule in vacuum, in its lowest form found, whatever its form in a real solid, liquid or vapour. Molecules are chosen to fill series, and some have never been made.", "series": ["Loss of CO from MF3(CO) as a neutral molecule, in the gas", "Loss of L from GaF3L as a neutral molecule, in the gas", "Loss of CO from Ga(CO)Z3 as a neutral molecule, in the gas"], "method": {"program": "The DFT code, in Gaussian basis sets, with all electrons and scalar relativity (X2C).", "structures": "Shapes, conformers and spins were searched with the learned potential OrbMol-v2. The lowest few of each spin were then relaxed in PBE0-D3(BJ), which also gave the harmonic vibrations. That used x2c-TZVPPall on C and H, and the energies' basis on other atoms.", "energies": "Single points on those structures, each with a search for lower electronic states, in x2c-TZVPPall (quadruple zeta from K on) with added diffuse functions, and with no counterpoise correction. Open shells are unrestricted, and so is a singlet where that lowers it. Each species has the spin that is lowest in ωB97M-V, which is the main method. ωB97M(2) is a double hybrid.", "CCSD(T)": "On restricted Hartree–Fock orbitals, in x2c-TZVPPall, plus MP2's change on going to x2c-QZVPPall with added diffuse functions. Hf to Hg instead have cc-pwCVTZ-PP and cc-pwCVQZ-PP, with core potentials. The valence is correlated, with any shells just under it, and the rest is frozen. It isn't extrapolated to a complete basis.", "thermal_terms": "An ideal gas at 1 bar, of rigid rotors with PBE0-D3(BJ)'s unscaled harmonic vibrations. The entropy of modes under about 100 cm⁻¹ is damped by Grimme's formula. Only one conformer counts, so entropies and free energies of floppy molecules are rough. All the methods share these terms, and the spin–orbit shift.", "charges_and_bond_orders": "Intrinsic charges and spin populations come from the DFT code's own form of intrinsic atomic orbitals, and bond orders are Wiberg–Mayer indices in similar orbitals.", "spin_orbit_coupling": "Only degenerate radicals' first-order lowering is counted, from their PBE0 orbitals, or for a free atom from the DFT code's built-in PBE atom."}, "check_against_measurements": "On 25 measured binding enthalpies of neutral ligands (mostly CO on transition metals, and amines and ethers on group 13), ωB97M-V is off by a mean of 13 kJ/mol (12%), and misses the marks that were set beforehand. Its changes between like molecules are 52% off, and 23 of the 27 clear ones have the right sign. The other methods' mean errors are PBE0-D3(BJ) 14% (a miss), r²SCAN-D4 17% (a miss), ωB97M(2) 27% (a miss), CCSD(T) 9.9% on 18. CCSD(T)'s leaves out 2 cases with a free Cu atom or opposed spins, withheld by a rule made after this check showed that such values can be far off.", "check_of_the_search": "Of 139 random reactions that were searched again, with 2.5 times the effort and other random starts, 0 of 263 species and 2 of 32 saddles came out over 4 kJ/mol lower. The largest fall in a barrier was 41 kJ/mol (13%). The reaction enthalpies moved by a mean of 0.1 kJ/mol (0.04%). That leaves out 1 whose repeat hadn't ended.", "products_less_reactants": {"enthalpy_at_298_K_kJ_per_mol": {"ωB97M-V": 45.8, "PBE0-D3(BJ)": 49.7, "r²SCAN-D4": 53.5, "ωB97M(2)": 49.1, "CCSD(T)": 48.3}, "agreement": "The 5 values agree on its sign. They span 8 kJ/mol, or 17% of ωB97M-V's.", "its_parts_kJ_per_mol": {"ωB97M-V electronic energy": 50.6, "spin–orbit shift": 0.0, "PBE0-D3(BJ) zero-point energy": -5.3, "heating to 298 K": 0.5}, "PBE0-D3(BJ)_entropy_at_298_K_J_per_mol_K": 127, "ωB97M-V_Gibbs_energy_at_1_bar_kJ_per_mol": {"298 K": 8, "500 K": -19, "700 K": -46}, "D3(BJ)_dispersion's_part_of_PBE0's_value_kJ_per_mol": 3.9}, "the_broken_bond_in_PBE0-D3(BJ)": {"ligand": "CO", "distances_Å": {"Ga–C": 2.27}, "bond_order": 0.42, "relaxed_force_constant_N_per_m": 49, "ligand's_intrinsic_charge_e": 0.26, "ligand's_Bader_charge_e": 0.1, "electronic_energy_to_part_the_unrelaxed_fragments_kJ_per_mol": 64, "their_relaxation_afterwards_kJ_per_mol": {"the rest": -9, "the ligand": -1}}, "ceilings_on_the_rate": {"method": "A rough ceiling, as no path was searched: the equilibrium constant, times the rate at which the two products would rejoin if every collision of hard spheres 5 Å across did so, and at most kT/h. A barrier to rejoining, a change of spin or the need to line up makes the real rate lower, perhaps by powers of ten. It's the forward rate alone, in the high-pressure limit, so a small molecule at a reactor's pressure can be far slower, and a surface far faster. The rates aren't checked against measurements, and an error of 10 kJ/mol changes one 8-fold at 300 °C. The methods share their entropies, whose error can be tenfold too, and isn't in the spread.", "200 °C": {"log10_of_the_rate_per_s": {"ωB97M-V": 11.6, "PBE0-D3(BJ)": 11.2, "r²SCAN-D4": 10.8, "ωB97M(2)": 11.3, "CCSD(T)": 11.4}, "spread_across_methods_in_powers_of_ten": 0.9, "in_ωB97M-V": {"set_by": "the products' parting", "ΔH_kJ_per_mol": 44, "log10_of_the_prefactor_of_exp(−ΔH/RT)_per_s": 16.5}}, "300 °C": {"log10_of_the_rate_per_s": {"ωB97M-V": 12.5, "PBE0-D3(BJ)": 12.1, "r²SCAN-D4": 11.8, "ωB97M(2)": 12.2, "CCSD(T)": 12.3}, "spread_across_methods_in_powers_of_ten": 0.7, "in_ωB97M-V": {"set_by": "the products' parting", "ΔH_kJ_per_mol": 43, "log10_of_the_prefactor_of_exp(−ΔH/RT)_per_s": 16.4}}, "400 °C": {"log10_of_the_rate_per_s": {"ωB97M-V": 13.1, "PBE0-D3(BJ)": 12.8, "r²SCAN-D4": 12.5, "ωB97M(2)": 12.8, "CCSD(T)": 12.9}, "spread_across_methods_in_powers_of_ten": 0.6, "in_ωB97M-V": {"set_by": "the products' parting", "ΔH_kJ_per_mol": 41, "log10_of_the_prefactor_of_exp(−ΔH/RT)_per_s": 16.3}}}, "species": [{"species": "GaF3(CO)", "name": "carbonyltrifluorogallium", "formula": "CF3GaO", "spin": "singlet", "starts_relaxed": {"by the learned potential": 32, "by DFT, until clearly higher": 4}, "in_PBE0-D3(BJ)": {"bonds_to_the_centre": [{"ligand": "F", "count": 3, "distances_Å": {"Ga–F": 1.732}, "bond_order": 0.68, "relaxed_force_constant_N_per_m": 427, "ligand's_intrinsic_charge_e": -0.57}, {"ligand": "CO", "count": 1, "distances_Å": {"Ga–C": 2.27}, "bond_order": 0.42, "relaxed_force_constant_N_per_m": 49, "ligand's_intrinsic_charge_e": 0.26}], "angles_degrees": {"C–Ga–F": [96], "F–Ga–F": [119]}, "centre's_charge_e": {"intrinsic": 1.44, "Bader": 2.06}, "dipole_moment_D": 3.34, "highest_filled_level_eV": -11.19, "orbital_gap_eV": 8.38, "zero_point_energy_kJ_per_mol": 35.2, "entropy_at_298_K_J_per_mol_K": 363, "strongest_harmonic_infrared_bands_[cm⁻¹,km/mol]": [[180, 52], [211, 98], [656, 8], [726, 218], [2327, 54]], "atoms_Å": "Ga 0.000 0.000 0.000; F -0.615 -1.556 -0.447; F -0.907 1.410 -0.436; F 1.135 0.108 1.304; C 1.525 0.156 -1.674; O 2.274 0.234 -2.496"}}, {"species": "GaF3", "name": "gallium trifluoride", "formula": "F3Ga", "spin": "singlet", "starts_relaxed": {"by the learned potential": 16, "by DFT, until clearly higher": 3}, "in_PBE0-D3(BJ)": {"bonds_to_the_centre": [{"ligand": "F", "count": 3, "distances_Å": {"Ga–F": 1.715}, "bond_order": 0.74, "relaxed_force_constant_N_per_m": 473, "ligand's_intrinsic_charge_e": -0.54}], "angles_degrees": {"F–Ga–F": [120]}, "centre's_charge_e": {"intrinsic": 1.61, "Bader": 2.08}, "dipole_moment_D": 0.01, "highest_filled_level_eV": -11.87, "orbital_gap_eV": 9.35, "zero_point_energy_kJ_per_mol": 16.5, "entropy_at_298_K_J_per_mol_K": 292, "strongest_harmonic_infrared_bands_[cm⁻¹,km/mol]": [[185, 59], [200, 58], [757, 224]], "atoms_Å": "Ga 0.000 0.000 0.000; F 0.340 1.024 -1.333; F 1.216 -0.320 1.166; F -1.557 -0.701 0.165"}}, {"species": "CO", "name": "carbon monoxide", "formula": "CO", "smiles": "[C-]#[O+]", "spin": "singlet"}], "run_times": ["search over shapes, conformers and spins, with the learned potential OrbMol-v2, 3 runs (2 to 6 atoms): 11 to 29 s each on 4 vCPUs (AMD EPYC, Intel Xeon).", "PBE0-D3(BJ) relaxations and vibrations, in the DFT code, 3 runs (2 to 6 atoms): 6 to 190 s each on 4 vCPUs (AMD EPYC).", "single points in four functionals, with PBE0's charges and bond orders, in the DFT code, 3 runs (2 to 6 atoms): 9 to 40 s each on 4 vCPUs (AMD EPYC).", "CCSD(T) in a triple-zeta basis, and MP2 in a quadruple-zeta one, in the DFT code, 2 runs (4 to 6 atoms): 7 to 38 s each on 8 vCPUs (AMD EPYC).", "CCSD(T) in a triple-zeta basis, and MP2 in a quadruple-zeta one, in the DFT code (2 atoms): 3 s on 4 vCPUs (AMD EPYC).", "PBE0-D3(BJ) single points of the two unrelaxed fragments, in the DFT code (4 atoms): 7 s on 4 vCPUs (AMD EPYC)."]}